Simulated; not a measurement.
{"material": "amorphous Hf₆₀Al₄₀ oxynitride with 50% N", "nominal_atomic_percent": {"Al": 16.39, "Hf": 24.59, "N": 29.51, "O": 29.51}, "how_its_cells_were_made": "The learned potential PET-MAD-S 1.6 cooled 6 melts of about 100 atoms (starting temperature 4100 to 4500 K) at 91 to 99 K/ps, with its pressure corrected to DFT's, to 45% of their starting temperature, and then to 300 K in a few ps. VASP, in r²SCAN+rVV10 without spin, then relaxed each glass's atoms and volume at 0 K. Springs kept the hot anions from pairing. So fast a quench leaves more disorder than a real glass has, and the composition may really crystallise or unmix.", "cell": "Number 1 of 6. One cell's values scatter about the glass's.", "atoms_in_the_cell": {"Al": 16, "Hf": 25, "N": 30, "O": 29}, "structure": {"method": "A learned potential's quench, last relaxed in r²SCAN+rVV10 by our DFT code.", "cubic_cell_side_angstrom": 10.637, "positions_angstrom": {"Al": [[4.97, 9.85, 4.3], [4.68, 7.11, 1.4], [5.09, 3.2, 8.44], [6.5, 7.11, 3.96], [6.62, 5.57, 10.07], [1.68, 6.49, 8.02], [3.81, 4.51, 0.05], [1.54, 2.19, 0.42], [8.77, 6.56, 1.87], [9.23, 9.18, 7.09], [3.33, 10.28, 1.73], [6.41, 4.8, 2.61], [6.27, 3.11, 0.59], [4.57, 6.75, 8.93], [1.35, 0.39, 3.86], [10.41, 7.03, 5.55]], "Hf": [[7.52, 6.91, 7.04], [6.62, 0.1, 2.16], [5.54, 4.33, 5.59], [6.79, 8.59, 9.67], [6.98, 0.99, 9.76], [2.47, 7.85, 3.62], [9.73, 7.13, 9.65], [8.4, 3.71, 7.77], [0.03, 8.93, 1.81], [1.35, 5.36, 1.23], [10.51, 0.12, 9.46], [9.1, 3.74, 0.42], [3.72, 2.4, 2.78], [4.78, 9.36, 7.23], [1.93, 4.39, 4.8], [2.25, 7.95, 10.47], [9.19, 1.6, 2.48], [1.56, 3.41, 8.32], [8.52, 9.44, 4.22], [10.34, 1.15, 6.12], [1.68, 9.03, 6.79], [7.16, 1.44, 5.71], [3.02, 1.69, 6.15], [8.81, 4.26, 4.49], [3.74, 0.83, 9.49]], "N": [[0.31, 7.41, 7.3], [1.2, 2.61, 6.4], [5.25, 2.17, 10.01], [9.43, 3.56, 2.7], [3.46, 2.43, 8.01], [4.67, 0.46, 2.94], [1.36, 7.33, 1.9], [5.63, 10.41, 8.68], [8.92, 2.67, 5.96], [6.71, 10.05, 0.37], [3.82, 3.36, 5.05], [4.99, 4.89, 9.22], [3.01, 1.43, 1.1], [0.13, 10.2, 7.53], [7.21, 4.7, 0.94], [8.44, 10.56, 6.12], [5.79, 7.67, 7.85], [6.67, 3.7, 4.12], [1.68, 9.86, 2.59], [8.47, 8.34, 8.48], [0.25, 8.91, 10.37], [2.07, 3.85, 10.46], [6.57, 8.96, 3.76], [5.67, 7.13, 10.5], [3.02, 7.76, 8.35], [3.29, 6.23, 0.54], [7.47, 1.85, 1.26], [9.92, 5.56, 0.74], [6.34, 3.05, 7.06], [8.76, 7.92, 5.67]], "O": [[3.3, 9.68, 10.62], [6.08, 6.35, 5.49], [8.81, 0.89, 8.93], [10.26, 0.67, 4.12], [2.74, 6.15, 4.59], [1.48, 1.32, 9.45], [4.83, 3.8, 1.58], [2.13, 1.91, 3.87], [7.64, 0.9, 3.83], [8.96, 10.13, 2.18], [7.96, 5.72, 8.85], [0.94, 8.27, 4.92], [8.27, 5.16, 6.38], [3.73, 8.88, 5.16], [1.06, 6.37, 9.69], [3.08, 10.42, 7.63], [10.6, 5.36, 4.89], [7.61, 3.17, 9.61], [5.34, 0.22, 5.77], [1.7, 0.09, 5.54], [8.33, 7.59, 0.45], [10.14, 3.64, 8.89], [7.8, 5.97, 3.29], [9.46, 7.81, 3.01], [2.09, 5.0, 7.28], [3.99, 8.52, 2.28], [10.43, 1.82, 0.76], [2.06, 4.22, 2.75], [5.39, 6.28, 2.8]]}}, "density": {"method": "The volume that VASP's r²SCAN+rVV10 gave after the learned potential's quench.", "known_error": "It was 4% from the measured density (root mean square) in 45 oxide glasses and dense films.", "g_per_cm3": 7.97}, "thermal_conductivity": {"method": "Calculated by the harmonic theory of Allen and Feldman, in r²SCAN+rVV10 without spin, by our plane-wave PAW DFT code. That relaxed the cell's atoms again at its volume, to 0.003 eV/Å, and found its force constants by perturbation theory, at 500 eV and Γ. They were interpolated to 4×4×4 wavevectors, with the long-ranged forces of the Born charges. A mode's diffusivity sums its couplings to the others by the heat flux, and we gave that sum's delta function a Gaussian's standard deviation of 1.3 meV, which is four spacings of the lower half of the modes. The modes have Bose–Einstein statistics, and the structure is frozen at every temperature. Anharmonicity, the long free paths of sound waves, any electrons' heat and a film's interfaces are left out.", "known_error": "It usually reads low, and it failed its check on films. For about 55 bulk oxide glasses at room temperature, it gave a median 0.8 of the measured value, and 0.65 to 1.1 for eight in ten. About a quarter of those were measured as diffusivities, which we multiplied by our own heat capacities. For 19 oxide and nitride films the median was 0.8 too, but that range was 0.5 to 1.6, and it predicted the changes between one laboratory's films no better than assuming none. In–Zn and In–Ga–Zn oxides read 0.45 to 0.75, and no oxide of Hf or Zr could be checked. Other temperatures are nearly unchecked, and the cold values can be much lower still, as Si₃N₄'s was at 100 K.", "at_300_k_w_per_m_k": 0.759, "along_x_y_and_z_at_300_k_w_per_m_k": [0.734, 0.789, 0.754], "by_temperature_w_per_m_k": {"100 K": 0.341, "150 K": 0.483, "200 K": 0.6, "250 K": 0.691, "300 K": 0.759, "400 K": 0.848, "500 K": 0.899, "600 K": 0.93}}, "dielectric_response": {"method": "Perturbation theory in r²SCAN+rVV10 by our DFT code, on a shifted 2×2×2 mesh, with the ions' part from the harmonic modes at Γ. One soft mode can dominate that part in a cell.", "known_error": "These weren't themselves checked against measurements. In 356 oxide cells both constants were a median 2% above those of a method in VASP, whose static constant erred by about 25% against measured oxides. That one was 1.6 to 1.8 times too high for five of nine films with much La or Zr, and only 0.4 to 0.6 of the four highest measured constants, those of Nb₂O₅, SrTa₂O₆, LaLuO₃ and a bismuth borate.", "electronic_dielectric_constant": 5.23, "static_dielectric_constant": 21.5, "mean_born_charges_e": {"Al": 2.83, "Hf": 4.71, "N": -2.99, "O": -2.54}}, "run_times": ["r²SCAN+rVV10 relaxation, perturbation theory with a field and Allen–Feldman sums in our DFT code (100 atoms): 821 s on 16 vCPUs (AMD EPYC)."]}